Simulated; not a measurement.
{"title": "Selective deposition: Ru(tmm)(CO)₃ [tricarbonyl(trimethylenemethane)ruthenium] on a layer of the inhibitor aniline on amorphous Al₂O₃ with 7.2 F per nm²", "layer": {"each_molecule_binds_by": "aniline → aniline*", "molecules_in_the_full_cell": 1, "molecules_per_nm2": 0.9, "note": "The layer is taken as given here, whether or not it would form and last at a process's temperature."}, "notation": "A star marks what is bound to the surface, and an inhibitor's group is written as its formula in square brackets.", "series": [{"series": "Selective deposition: Ru(tmm)(CO)₃ [tricarbonyl(trimethylenemethane)ruthenium] on a layer of aniline on each surface", "what_changes": "the surface"}, {"series": "Selective deposition: each precursor on a layer of aniline on amorphous Al₂O₃ with 7.2 F per nm²", "what_changes": "the precursor"}, {"series": "Selective deposition: Ru(tmm)(CO)₃ [tricarbonyl(trimethylenemethane)ruthenium] on a layer of each inhibitor on amorphous Al₂O₃ with 7.2 F per nm²", "what_changes": "the inhibitor"}], "method": {"slab": "The slab was cut from a glass that the learned potential PET-MAD-S 1.6 quenched from the melt, and that r²SCAN+rVV10 relaxed to zero stress. Its lower part is held, and carries three split water molecules. That potential placed the water, and annealed the slab, and r²SCAN+rVV10 then chose among several forms. The top's F atoms took the places of the hydroxyls from four split water molecules. Learned potentials proposed the layer's packing. For this record DFT relaxed all but the 52 held atoms of the slab's 117 (Al₃₆C₆H₁₃NO₅₃F₈), in a periodic cell of 10.36 by 10.70 Å at 90° (1.11 nm²) that is 30 Å high.", "dft": "Plane-wave PAW DFT, with a cutoff of 570 eV (around which the plane waves fade out), the Γ point alone, Gaussian smearing of 0.01 eV and a dipole correction. Each gas is one molecule in a box, at the same cutoff. Structures were converged on r²SCAN+rVV10's own forces, to 0.05 eV/Å, or at worst 0.1, unless a doubt says otherwise, by our optimiser, in which a learned potential only chooses the next point. Each energy is then a single point with a search for lower electronic states, magnetic ones included. The values in HSE06-D3(BJ), optB88-vdW, rev-vdW-DF2 and ωB97M-V are such single points on r²SCAN+rVV10's structures, and not those methods' own minima or saddles.", "search": "The structures were proposed by the potential PET-MAD (PET-MAD-S 1.6, learned from r²SCAN without spin), with D3(BJ) added. For binding, the whole precursor was dropped on the layer from up to 32 starts, and the lowest were briefly annealed with the layer. A reaction's own start counts as bound too, unless the potential's way in to it has a hump that would hinder it. A lower start behind such a hump is noted, or listed as a reaction if it binds by over 1.8 eV. Each search's energies count from the lowest, in DFT, of a few forms of the layer alone, among them any lower one that it had itself made. These reactions were searched, unless a note says otherwise: the sort that is fastest on the clean face and up to two others, at the roomiest places that the layer leaves, and the likeliest of a few sorts of attack on the inhibitor. For each, the precursor was lowered into the layer from up to 32 starts, held with its bonds half made, and annealed. The lowest structures were climbed to saddles, or scanned along those bonds. Where the top was low, the precursor was also drawn back out by stages, to look for a higher point on its way in. DFT then converged the best path's top and its products, but didn't follow the path between them. A saddle has a negative curvature in DFT along the reacting bonds, and may have soft unstable motions besides. Where none was reached, the top is a structure that springs held, without the springs' energy, which can lie above or below the true saddle. Where the way in has a top too, the values are for the one whose free energy at 500 K is estimated to be higher, and each rate takes whichever is higher by its own method and temperature. A second learned potential also annealed some of the best structures, and its structure is used where DFT found that clearly lower. A lower pose or path, or another reaction altogether, may exist.", "states": "All of these are r²SCAN+rVV10's, unless a key names another method. An atom's number is its place in the cell, and a bonded neighbour is any atom within about 1.3 times the sum of the covalent radii, which at a saddle can be a mere contact. Energies count from the surface before the step, with any arriving gas far away. A slab's gap and edges are those of the whole thin slab at its k-points, surface states and underside included, so they aren't the material's own. The dipole is the whole cell's, and is positive where its positive end is on top. The room above a site is the mean distance to the inhibitors' nearest heavy atom from points 1.5, 3 and 4.5 Å above it, each counted up to 6 Å. Positions are those of the precursor and the atoms that hold it, with the vacuum along +z.", "rates": "Rates are by transition-state theory, from each named method's energies on r²SCAN+rVV10's structures, with a value for each temperature. The spread is the range of the methods' logarithms. rev-vdW-DF2 and optB88-vdW are close kin, so their agreement shows little. Gases are ideal, with their translation, rigid rotation, symmetry number and spin. Estimated vibrations come from a rule of ours, which turns a gas's rigid motions into soft vibrations and is fitted to calculated ones, so their prefactors are only typical ones. On 919 calculated states, most of them outside that fit, it misses the free energy's thermal part by 12% on average (about 13-fold in a rate at 280 °C), and by far more with bulky ligands, so it's shifted to match a like calculated state where there is one. For a bulky precursor that is bonded or reacting on an insulator's layer, that shift instead comes from fits of ours to how tightly its structure is held, made on about 4,000 calculated states. With each face left out in turn, they miss those states' thermal part by 5% on average (about threefold in a rate at 250 °C). They're less sure in the most crowded states, and at a top that is no saddle. Every site is taken to cover 0.2 nm², to match the calculated one, to ignore its neighbours and to trap each molecule that strikes it while it's empty. Desorption follows from that by detailed balance. “At once” marks a constant over kT/h, about 10¹³ s⁻¹, where this theory fails and no spread is given. A reaction's rate is how fast an unreacted site is converted for good, if that were its only reaction. A product can fall back until its by-product leaves, or until a further step uses it up, which is assumed to take a second. Only the time that a site spends unreacted is counted, so a rate can exceed that step's. The rate includes the wait for a molecule, so it can't exceed the collisions, and methods that all reach that limit may still differ on the barrier. Tunnelling, other conformers and a weakly bound molecule's free gliding are left out, so the spread isn't the whole error. These are single steps on an ideal face, and not rates of growth."}, "known_errors": ["This method's transition states missed our check against measurements: r²SCAN+rVV10 put 18 of 19, mostly of small molecules on silicon and metals, lower against the gas than experiments do, and was off by 0.38 eV on average (76% of their mean size, or 3.7 decades in a rate at 250 °C), and rev-vdW-DF2 by 0.30 eV (59%). A second check judged r²SCAN+rVV10's mean errors by pass marks that we fixed beforehand. Its measurements are mostly of small molecules, and its desorptions mostly of weakly bound ones, near 200 K. The 55 free-energy barriers to desorption from metals were 22% off, mostly too high, which passes, but is no better than guessing one value for all (rev-vdW-DF2 was 30% off, mostly too low, and misses). Without Au and Ag r²SCAN+rVV10's error is 32%, which would miss. The 31 on bare oxides and graphite were 18% off, which passes (rev-vdW-DF2 was 29% off, and misses). The 20 prefactors of desorption were 1.5 decades off, mostly too high, which only just passes, but is no better than guessing one value for all. The 16 free-energy barriers to a first reaction on metals were 26% off, mostly too low, which misses (rev-vdW-DF2 was 26% off, mostly too low, and misses). The 14 free-energy barriers to a layer's decomposition on metals were 51% off, mostly too high, which misses, and is no better than guessing one value for all (rev-vdW-DF2 was 50% off, and misses). The worst was four times too high, in a perfect layer that left its fragments no free site, and 3 more layers gave no value. The 10 chances that a precursor reacts at a collision were 4.2 decades off, too high in 8, which misses, and is no better than guessing one value for all (rev-vdW-DF2 was 4.0 decades off, too high in 8, and misses). About half of those references are our estimates from the dose that saturates a face, whereas the calculation is for its best site. The 12 chances that H₂ or CH₄ reacts at a collision with a metal were 1.6 decades off, too high in 12, which passes (rev-vdW-DF2 was 1.0 decades off, too high in 10, and passes). The 43 full layers' densities were 27% off, which misses. On metals the outcome was right for 42 of 43 molecules that react on heating, and 18 of 27 that leave whole, which misses. Another 5 of its slowest cases hadn't ended. No rate was checked for a precursor of Mo, Ru or Hf, on a native oxide, or for any precursor on a layer.", "The layer is one packing in a small periodic cell, on an ideal slab, and a missing molecule repeats in every cell. A real layer has a range of gaps, and boundaries and dirt, and can spread aside to make room. A co-reactant can also change it, as by hydrolysing a silane's remaining ligands. So these numbers don't say whether a real film grows. No barrier in a layer has been checked against a measurement.", "Forty cases on layers were searched again, from another seed and with twice the effort. In r²SCAN+rVV10, 76 bound states moved by 0.06 eV on average (5% of the binding), and three were lower by 0.2 to 0.9 eV. 126 reactions' tops moved by 0.15 eV (13% of their mean distance from the gas's level): 12 were lower by 0.2 to 1.3 eV, and 14 higher by 0.2 to 1.0. So the fastest rate at 250 °C moved over a hundredfold on 17 of 75 faces. Both searches share their potentials and their rules for sites, and can miss the same path.", "Outside the rates, energies are electronic ones, extrapolated to no smearing, with no zero-point, thermal or entropy terms and no spin–orbit coupling. They hold for this slab and coverage, and the slab's size wasn't varied for this case.", "These are calculated steps on ideal slabs, and no forecast of whether or where a film grows, even where the methods agree. A rule that we built on such steps called 22 of 50 published cases of selective deposition rightly (44%), where always saying “no selectivity” gets 25.", "The fluorinated Al₂O₃ slab isn't in its lowest form. The values here count from the slab as it was prepared, unless they say otherwise."], "doubts": ["This is one patch of 1.1 nm² of one glass, whose sites differ from each other and from other patches'."], "on_the_full_layer": {"the_layer_alone": {"room_above_the_roomiest_site_Å": 5.1, "gap_eV": {"r²SCAN+rVV10": 3.75, "HSE06-D3(BJ)": 4.36}, "band_edges_from_the_vacuum_eV": {"r²SCAN+rVV10": {"highest_filled": -6.9, "lowest_empty": -3.14}, "HSE06-D3(BJ)": {"highest_filled": -7.35, "lowest_empty": -2.98}}, "dipole_e_Å": -0.91}, "binding": {"value": {"quantity": "adsorption energy of the whole precursor, which is negative where it binds", "eV": {"r²SCAN+rVV10": -0.74, "HSE06-D3(BJ)": -0.73, "optB88-vdW": -0.87, "rev-vdW-DF2": -0.55, "ωB97M-V": -0.74}, "agreement": "The slab's 5 methods with dispersion agree on the sign, and span 0.32 eV, or 43% of r²SCAN+rVV10's value."}, "held_by": "no bond or hydrogen bond, going by distances", "shortest_distances_Å": {"its O to the face's Al": 2.55}, "height_of_its_Ru_above_the_undisturbed_layer's_highest_heavy_atom_Å": 0.7, "bader_charge_of_the_bound_molecule_e": 0.0}, "reactions": [{"sort": "loss of its CO to the gas", "equation": "Ru(tmm)(CO)₃ → Ru(tmm)(CO)₂* + CO", "outcome": "DFT converged a saddle. On the way in between the inhibitors, the potential found no hump that lay above both its own top of the reaction and a level 1.1 eV under the gas.", "doubts": ["Some of these results are doubtful; see the notes after them."], "values": [{"quantity": "energy of the saddle, from the layer and the gas apart", "eV": {"r²SCAN+rVV10": 1.11, "HSE06-D3(BJ)": 1.13, "optB88-vdW": 0.92, "rev-vdW-DF2": 1.24, "ωB97M-V": 1.0}, "agreement": "The slab's 5 methods with dispersion agree on the sign, and span 0.32 eV, or 29% of r²SCAN+rVV10's value."}, {"quantity": "barrier, from the bound precursor to the saddle", "eV": {"r²SCAN+rVV10": 1.85, "HSE06-D3(BJ)": 1.86, "optB88-vdW": 1.8, "rev-vdW-DF2": 1.79, "ωB97M-V": 1.75}, "agreement": "The slab's 5 methods with dispersion span 0.11 eV, or 6% of r²SCAN+rVV10's value."}, {"quantity": "that top less the same reaction's on the clean face, each from its own reactants apart, in its own cell and at its own best site, which needn't be the same one", "eV": {"r²SCAN+rVV10": 0.62, "HSE06-D3(BJ)": 0.52, "optB88-vdW": 0.55, "rev-vdW-DF2": 0.55, "ωB97M-V": 0.51}, "agreement": "The slab's 5 methods with dispersion agree on the sign, and span 0.11 eV, or 18% of r²SCAN+rVV10's value."}, {"quantity": "reaction energy with all the products on the surface, from the layer and the gas apart", "eV": {"r²SCAN+rVV10": 0.84, "HSE06-D3(BJ)": 0.82, "optB88-vdW": 0.68, "rev-vdW-DF2": 1.0, "ωB97M-V": 0.63}, "agreement": "The slab's 5 methods with dispersion agree on the sign, and span 0.37 eV, or 44% of r²SCAN+rVV10's value."}, {"quantity": "reaction energy with its last product in the gas, from the layer and the gas apart", "eV": {"r²SCAN+rVV10": 1.08, "HSE06-D3(BJ)": 1.07, "optB88-vdW": 0.96, "rev-vdW-DF2": 1.2, "ωB97M-V": 0.87}, "agreement": "The slab's 5 methods with dispersion agree on the sign, and span 0.33 eV, or 31% of r²SCAN+rVV10's value."}], "states": [{"state": "the reaction's top", "energy_eV": 1.11, "lengths_Å": {"Ru118–F100": 2.53, "Ru118–C129": 2.79}, "height_of_its_Ru_above_the_undisturbed_layer's_highest_heavy_atom_Å": 1.5, "other_changes_among_the_surface's_own_bonds": "Al84–F100 formed", "bonded_neighbours_Å": {"F100": "Al75 1.71, Al84 2.21", "Ru118": "C133 1.87, C131 1.89, C120 2.07, C122 2.14, C121 2.27, C119 2.27", "C129": "O130 1.13"}, "bader_charges_e": {"F100": -0.9, "Ru118": 0.88, "C129": 1.15}, "gap_eV": {"r²SCAN+rVV10": 2.67, "HSE06-D3(BJ)": 3.29}, "dipole_e_Å": -0.87}, {"state": "the products on the surface", "energy_eV": 0.84, "lengths_Å": {"Ru118–F100": 2.27, "Ru118–C129": 5.31}, "height_of_its_Ru_above_the_undisturbed_layer's_highest_heavy_atom_Å": 1.4, "bonded_neighbours_Å": {"F100": "Al75 1.70, Ru118 2.27", "Ru118": "C133 1.88, C131 1.88, C120 2.07, C122 2.14, C119 2.25, C121 2.25, F100 2.27", "C129": "O130 1.13"}, "bader_charges_e": {"F100": -0.87, "Ru118": 0.89, "C129": 1.23}, "gap_eV": {"r²SCAN+rVV10": 2.62, "HSE06-D3(BJ)": 3.29}, "dipole_e_Å": -1.08}, {"state": "the surface without what leaves", "energy_eV": 1.08, "lengths_Å": {"Ru118–F100": 2.27}, "height_of_its_Ru_above_the_undisturbed_layer's_highest_heavy_atom_Å": 1.3, "bonded_neighbours_Å": {"F100": "Al75 1.70, Ru118 2.27", "Ru118": "C133 1.88, C131 1.88, C120 2.07, C122 2.15, C121 2.25, C119 2.25, F100 2.27"}, "bader_charges_e": {"F100": -0.87, "Ru118": 0.89}, "gap_eV": {"r²SCAN+rVV10": 2.67, "HSE06-D3(BJ)": 3.34}, "dipole_e_Å": -1.05}], "positions_Å": {"the reaction's top": "Al75 9.46 2.65 16.11; Al84 7.89 0.40 15.62; F100 8.29 1.94 17.14; Ru118 7.85 2.10 19.64; C119 7.61 -0.08 20.26; C120 8.82 0.56 20.65; C121 9.76 0.86 19.63; C122 8.61 1.65 21.58; H123 6.83 -0.24 21.00; H124 7.63 -0.74 19.40; H125 10.64 1.44 19.87; H126 9.80 0.23 18.75; H127 9.46 2.25 21.87; H128 7.84 1.54 22.34; C129 5.85 0.93 18.09; O130 4.85 0.46 18.37; C131 6.22 2.80 20.26; O132 5.28 3.22 20.78; C133 8.73 3.75 19.48; O134 9.31 4.74 19.50"}, "notes_on_the_results": {"doubts": ["Its saddle wasn't followed down to the reactants and the products."]}}], "not_searched": ["No attack on the inhibitor was searched, since none of the usual sorts suits it and this precursor."], "rates": {"celsius": [150, 250, 350], "gas_pressure_Pa": 10, "log10_collisions_with_a_site_per_second": [4.2, 4.2, 4.1], "the_whole_molecule": {"vibrations": "estimated", "entropy_of_adsorption_J_per_mol_K_at_250_C_and_1_bar": -184, "desorption": {"log10_prefactor_per_second_at_250_C": 17.6, "arrhenius_activation_energy_eV_at_250_C": {"r²SCAN+rVV10": 0.63, "optB88-vdW": 0.76, "HSE06-D3(BJ)": 0.62, "ωB97M-V": 0.63}, "log10_rate_constant_per_second": {"r²SCAN+rVV10": [10.1, 11.5, 12.5], "rev-vdW-DF2": [12.3, "at once", "at once"], "optB88-vdW": [8.5, 10.2, 11.4], "HSE06-D3(BJ)": [10.2, 11.6, 12.5], "ωB97M-V": [10.0, 11.5, 12.4], "spread": [3.8, null, null]}}, "log10_share_of_sites_taken_if_it_did_not_react": {"r²SCAN+rVV10": [-5.8, -7.3, -8.3], "rev-vdW-DF2": [-8.1, -9.2, -9.9], "optB88-vdW": [-4.2, -6.0, -7.2], "HSE06-D3(BJ)": [-6.0, -7.4, -8.4], "ωB97M-V": [-5.8, -7.3, -8.3], "spread": [3.9, 3.2, 2.7]}}, "reactions": [{"equation": "Ru(tmm)(CO)₃ → Ru(tmm)(CO)₂* + CO", "vibrations": "estimated", "over_its_transition_state_from_the_bound_molecule": {"log10_prefactor_per_second_at_250_C": 13.5, "arrhenius_activation_energy_eV_at_250_C": {"r²SCAN+rVV10": 1.83, "rev-vdW-DF2": 1.76, "optB88-vdW": 1.77, "HSE06-D3(BJ)": 1.84, "ωB97M-V": 1.72}, "log10_rate_constant_per_second": {"r²SCAN+rVV10": [-8.2, -4.1, -1.2], "rev-vdW-DF2": [-7.4, -3.4, -0.7], "optB88-vdW": [-7.6, -3.5, -0.8], "HSE06-D3(BJ)": [-8.3, -4.2, -1.3], "ωB97M-V": [-7.0, -3.1, -0.4], "spread": [1.3, 1.1, 0.9]}}, "log10_reverse_rate_constant_per_second": {"r²SCAN+rVV10": [9.3, 9.9, 10.3], "rev-vdW-DF2": [9.7, 10.2, 10.5], "optB88-vdW": [9.5, 10.1, 10.4], "HSE06-D3(BJ)": [8.7, 9.4, 9.9], "ωB97M-V": [8.0, 8.8, 9.4], "spread": [1.7, 1.4, 1.1]}, "desorption_of_its_by_product": {"log10_rate_constant_per_second": {"r²SCAN+rVV10": ["at once", "at once", "at once"], "rev-vdW-DF2": ["at once", "at once", "at once"], "optB88-vdW": [12.8, "at once", "at once"], "HSE06-D3(BJ)": ["at once", "at once", "at once"], "ωB97M-V": ["at once", "at once", "at once"]}}, "log10_chance_that_a_colliding_molecule_reacts_before_it_leaves": {"r²SCAN+rVV10": [-18.3, -15.6, -13.7], "rev-vdW-DF2": [-19.7, -16.8, -14.7], "optB88-vdW": [-16.0, -13.8, -12.2], "HSE06-D3(BJ)": [-18.5, -15.8, -13.9], "ωB97M-V": [-17.0, -14.5, -12.8], "spread": [3.7, 3.0, 2.5]}, "log10_rate_per_site_per_second": {"r²SCAN+rVV10": [-14.0, -11.4, -9.6], "rev-vdW-DF2": [-15.5, -12.6, -10.6], "optB88-vdW": [-11.8, -9.6, -8.0], "HSE06-D3(BJ)": [-14.3, -11.6, -9.7], "ωB97M-V": [-12.8, -10.4, -8.7], "spread": [3.7, 3.0, 2.6]}}]}}, "run_times": ["annealing of the layer with the learned potential PET-MAD and D3(BJ) (117 atoms): 239 s on 16 vCPUs (Intel Xeon).", "search for the precursor's poses on the layer with the learned potential PET-MAD and D3(BJ) (134 atoms): 715 s on 16 vCPUs (AMD EPYC).", "search for the precursor's reaction in the layer with the learned potential PET-MAD and D3(BJ) (134 atoms): 3,103 s on 16 vCPUs (AMD EPYC).", "r²SCAN+rVV10 relaxation of a molecule in the DFT code, with the learned potential PET-MAD choosing the steps, 2 runs (2 to 17 atoms): 12 to 77 s each on 8 vCPUs (AMD EPYC).", "r²SCAN+rVV10 single point of a molecule in the DFT code, with a search for lower electronic states, 2 runs (2 to 17 atoms): 19 to 88 s each on 8 vCPUs (AMD EPYC).", "r²SCAN+rVV10 relaxation, with the learned potential PET-MAD choosing the steps, 8 runs (117 to 134 atoms): 41 to 229 s each on 16 vCPUs (AMD EPYC, Intel Xeon).", "anneals by molecular dynamics, and relaxations with a learned potential, and not DFT, 2 runs (134 atoms): 147 to 167 s each on one shared H100.", "r²SCAN+rVV10 single point, with a search for lower electronic states, 5 runs (117 to 134 atoms): 92 to 578 s each on 16 vCPUs (AMD EPYC, Intel Xeon).", "r²SCAN+rVV10 search for a saddle in the DFT code, with the learned potential PET-MAD choosing the steps, 2 runs (134 atoms): 230 to 911 s each on 16 vCPUs (AMD EPYC, Intel Xeon).", "rev-vdW-DF2 single point, with a search for lower electronic states (117 atoms): 135 s on 16 vCPUs (Intel Xeon).", "optB88-vdW single point, with a search for lower electronic states (117 atoms): 65 s on 16 vCPUs (AMD EPYC).", "HSE06-D3(BJ) single point, with a search for lower electronic states (117 atoms): 228 s on 16 vCPUs (Intel Xeon).", "ωB97M-V single point, with a search for lower electronic states (117 atoms): 1,234 s on 16 vCPUs (Intel Xeon).", "rev-vdW-DF2 single point of a molecule in the DFT code, with a search for lower electronic states, 2 runs (2 to 17 atoms): 11 to 53 s each on 8 vCPUs (AMD EPYC, Intel Xeon).", "optB88-vdW single point of a molecule in the DFT code, with a search for lower electronic states, 2 runs (2 to 17 atoms): 10 to 62 s each on 8 vCPUs (AMD EPYC, Intel Xeon).", "HSE06-D3(BJ) single point of a molecule in the DFT code, with a search for lower electronic states (17 atoms): 12 s on one H100.", "ωB97M-V single point of a molecule in the DFT code, with a search for lower electronic states (17 atoms): 21 s on one H100.", "HSE06-D3(BJ) single point of a molecule in the DFT code, with a search for lower electronic states (2 atoms): 19 s on 8 vCPUs (Intel Xeon).", "ωB97M-V single point of a molecule in the DFT code, with a search for lower electronic states (2 atoms): 28 s on 8 vCPUs (AMD EPYC).", "rev-vdW-DF2 single points on 4 structures in the DFT code, with a search for lower electronic states (134 atoms): 778 s on 16 vCPUs (Intel Xeon).", "optB88-vdW single points on 4 structures in the DFT code, with a search for lower electronic states (134 atoms): 401 s on 16 vCPUs (Intel Xeon).", "HSE06-D3(BJ) single points on 4 structures in the DFT code, with a search for lower electronic states (134 atoms): 725 s on 16 vCPUs (AMD EPYC).", "ωB97M-V single points on 4 structures in the DFT code, with a search for lower electronic states (134 atoms): 3,589 s on 16 vCPUs (AMD EPYC)."]}